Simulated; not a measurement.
{"formula": "Nb3Al3N", "space_group": "Fd-3m", "property": "Bader charges", "method": {"name": "r²SCAN, with Bader's analysis of the density", "program": "our DFT code", "known_error": "In our tests on over 100 crystals, our DFT code's and VASP's mean charges of an element differed by 0.01 e in the median, and by about 0.3 e at most, in perchlorates, where our DFT code's match a calculation with all the electrons."}, "notes": ["Sites are numbered by element in the order of the structure's list, and are given only where an element's atoms differ by 0.05 e or more.", "A Bader charge is not an oxidation state: in a salt it's usually smaller, and in an alloy it also counts how the atoms share the space.", "Our own script averages the atoms' charges, and gives any maximum of the density on a bond between two like atoms of a non-metal or metalloid to those atoms.", "Electrons between the atoms, as in an electride, count as an atom's unless the density has a maximum there."], "structure": {"origin_choice": 2, "cell": {"a": 11.707}, "sites": [["Nb", "48f", 0.4311, 0.125, 0.125], ["Al", "16c", 0, 0, 0], ["Al", "32e", 0.2125, 0.2125, 0.2125], ["N", "16d", 0.5, 0.5, 0.5]], "relaxed_in": "r²SCAN", "starting_structure": "a calculated one from the Alexandria database"}, "values": {"mean_charges_e": {"Nb": 0.75, "Al": -0.18, "N": -1.71}, "charges_of_unlike_sites_e": {"Al1": 0.51, "Al2": -0.52}, "mean_basin_volumes_Å3": {"Nb": 15.7, "Al": 14.2, "N": 10.4}}, "ground_state": {"method": "r²SCAN", "program": "our DFT code", "energy_above_hull_meV_per_atom": 42, "magnetic_order": "none"}, "run_times": {"this_property": ["Our DFT code, r²SCAN single point with Bader charges (28 atoms, 6×6×6 k-mesh): 1.7 min on 4 vCPUs (Intel Xeon)."]}}